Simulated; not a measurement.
{"formula": "BeMnSe2", "space_group": "I-42d", "property": "magnetic ordering temperature, exchange couplings and magnons", "method": {"name": "r²SCAN linear response, with a classical Monte Carlo", "program": "The DFT code and UppASD 6.0.2", "known_error": "On insulators it came within a fifth of the measured ordering temperature for 10 of 16 in our first test, but within a quarter for only 3 of 11 in a second, where it gave 0.5 to 5 times the measured one."}, "notes": ["The spins are turned slightly, with all the electrons free to relax, and the energy is mapped on E = −Σ J e·e over pairs of unit vectors, so a positive J favours parallel spins.", "The magnons are from linear spin-wave theory without anisotropy.", "The response is on a k-mesh of 147 points, with 92 empty bands and a smearing of 0.05 eV.", "The Curie–Weiss temperature is much rougher than an ordering temperature, and can have the wrong sign where couplings compete.", "A coupling's neighbours are the number of such pairs that an atom of its first site has, on average.", "With the same couplings, quantum spins S would have mean-field and Curie–Weiss temperatures (S + 1)/S times as large as these classical ones.", "For Cr, Mn, Fe and Ni, r²SCAN's couplings are about 1.1 to 1.7 times too strong (judging by Alaei et al., arXiv:2504.15764). Classical spins order too low, which partly hides that in the temperature.", "The remaining notes are on the crystal's structure and ground state.", "r²SCAN can choose the wrong magnetic order, or give one to a crystal that really has none."], "caution": "The crystal's structure or ground state is in some doubt; see the notes after the results.", "values": {"neel_temperature_K": 222, "mean_field_temperature_K": 353, "curie_weiss_temperature_K": -371, "model_keeps_the_order": true, "magnon_bandwidth_meV": 39, "fastest_magnon_speed_km_per_s": 16, "slowest_magnon_speed_km_per_s": 11, "mean_spins_with_what_they_induce_μB": {"Mn": 4.87}, "chief_couplings": [{"pair": "Mn–Mn", "distance_Å": 3.85, "neighbours": 4, "spins": "opposed", "J_meV": -23.1}, {"pair": "Mn–Mn", "distance_Å": 5.58, "neighbours": 4, "spins": "parallel", "J_meV": -0.37}, {"pair": "Mn–Mn", "distance_Å": 7.9, "neighbours": 4, "spins": "parallel", "J_meV": -0.49}]}, "structure": {"cell": {"a": 5.583, "c": 10.631}, "sites": [["Be", "4a", 0, 0, 0], ["Mn", "4b", 0, 0, 0.5], ["Se", "8d", 0.2082, 0.25, 0.125]], "relaxed_in": "r²SCAN", "starting_structure": "a calculated one from the Alexandria database"}, "ground_state": {"method": "r²SCAN", "program": "dft", "energy_above_hull_meV_per_atom": 30, "magnetic_order": "antiferromagnetic"}, "notes_on_the_results": {"notes": ["In this calculation it is an insulator.", "All of one atom's couplings add up to: Mn +91.3 meV. In such a sum each counts as positive where it favours this order. The model fades them out between 7 and 14 Å, and each sum is of the faded ones, though the chief couplings are given whole. In the model, parallel spins lie 94 meV per spin above this order, with the structure held.", "In the model this order is stable against every small turn, so no spiral, canting or other order lies lower.", "The remaining notes are on the crystal's structure and ground state.", "Without a U, the gap in r²SCAN of a compound with moments on an open d shell can be several times too narrow."]}, "run_times": {"this_property": ["r²SCAN single point (8 atoms, 5×5×5 k-mesh, spin-polarised, light settings): 5 s on 4 vCPUs (AMD EPYC).", "r²SCAN single point with exchange couplings (8 atoms, 147 k-points, spin-polarised): 53 s on 16 vCPUs (AMD EPYC).", "UppASD, classical Heisenberg Monte Carlo temperature scan with the model's ground state and spin waves (2 spins and 130 couplings per cell, supercells of some thousands of spins): 24 s on 16 vCPUs (AMD EPYC).", "Together these used 21 vCPU-minutes."]}}